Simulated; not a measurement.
{"formula": "RbTlCaBr4", "space_group": "I4mm", "property": "refractive index and optical absorption", "method": {"name": "r²SCAN with spin–orbit coupling, by independent particles, with the shift that would give HSE06's gap without the coupling, and without excitons, local fields or phonons", "program": "dft", "known_error": "In our tests it missed 15 measured gaps of compounds of Tl, Pb or Bi by 0.4 eV on average, mostly too low, and eight refractive indices were 4% too high."}, "notes": ["Each transition is smeared by 0.1 eV, which limits how well an onset is placed.", "In our tests on five halides of Tl or Pb, HSE06's gap with the coupling was 0.4 to 1.0 eV narrower than the measured one.", "The remaining notes are on the crystal's structure and ground state.", "Without spin–orbit coupling, the gap in r²SCAN+rVV10 of a halide of Tl or Pb is typically about 10% too narrow.", "With spin–orbit coupling a gap in r²SCAN+rVV10 is usually too narrow, so it needn't be nearer the real one than the gap without."], "values": {"refractive_index_at_long_wavelengths": 1.8, "electronic_permittivity": 3.23, "refractive_index_at_589_nm": 1.85, "refractive_index_at_589_nm_by_polarisation": {"across c": 1.83, "along c": 1.89}, "birefringence_at_long_wavelengths": 0.053, "birefringence_at_589_nm": 0.059, "abbe_number": 23, "onset_of_direct_absorption_at_1_per_μm_eV": 4.58, "onset_above_band_gap_eV": 0.02, "onset_of_direct_absorption_at_10_per_μm_eV": 4.63, "direct_absorption_at_589_nm_per_μm": 0, "efficiency_of_an_ideal_solar_cell_0.5_μm_thick_by_direct_absorption_percent": 0.0}, "structure": {"cell": {"a": 5.556, "c": 16.797}, "sites": [["Rb", "2a", 0, 0, 0], ["Tl", "2a", 0, 0, 0.2792], ["Ca", "2a", 0, 0, 0.6376], ["Br", "2a", 0, 0, 0.4655], ["Br", "2a", 0, 0, 0.8055], ["Br", "4b", 0, 0.5, 0.1371]], "relaxed_in": "r²SCAN+rVV10", "starting_structure": "a calculated one from the Alexandria database"}, "ground_state": {"method": "r²SCAN+rVV10", "program": "dft", "energy_above_hull_meV_per_atom": 69, "magnetic_order": "none"}, "notes_on_the_results": {"notes": ["Every transition is moved up by 0.58 eV, which without the coupling would make the least direct gap 5.11 eV, as in HSE06. The coupling narrows r²SCAN's least direct gap by 0.53 eV, to 4.00 eV, which the shift makes 4.58 eV. It narrows r²SCAN's band gap by 0.51 eV, and the same change turns the 5.07 eV in HSE06 into 4.56 eV.", "Up to 12 eV, the mean ε₂, smoothed by 0.1 eV, has peaks of 3.0 at 4.9 eV, 4.2 at 6.9 eV, 3.5 at 8.6 eV and 3.9 at 9.6 eV.", "Without the coupling, by the same functional and shift, absorption would reach 1 per μm at 5.11 eV, which is 0.04 eV above its band gap of 5.07 eV; the index at 589 nm would be 1.83; the Abbe number would be 25.3; a film's efficiency would be 0.0%."]}, "run_times": {"this_property": ["r²SCAN single point, 2 runs (7 atoms): 7 s (32 k-points) and 10 s (147 k-points) on 4 vCPUs (Intel Xeon).", "r²SCAN single point with band energies, 2 runs (7 atoms, 32 k-points): 12 s (bands at 28 k-points) and 15 s (bands at 51 k-points) on 4 vCPUs (Intel Xeon).", "HSE06 single point with band energies (7 atoms, 32 k-points, bands at 4 k-points): 15 s on 16 vCPUs (Intel Xeon).", "r²SCAN+SOC single point with band energies (7 atoms, 32 k-points, with a search for the band edges over many further k-points): 14 s on 16 vCPUs (Intel Xeon).", "r²SCAN+SOC single point with independent-particle optics (7 atoms, 75 k-points, 9,375-point k-mesh for the optics, 160 bands): 7.3 min on 16 vCPUs (Intel Xeon).", "r²SCAN single point with independent-particle optics (7 atoms, 75 k-points, 9,375-point k-mesh for the optics, 80 bands): 2.1 min on 16 vCPUs (Intel Xeon).", "r²SCAN single point with independent-particle optics (7 atoms, 75 k-points, 80 bands, k·p interpolation between the k-points): 42 s on 4 vCPUs (Intel Xeon).", "Together these used 2.7 vCPU-hours."]}}